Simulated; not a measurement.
{"formula": "ZrNi4P2", "space_group": "P4_2/mnm", "property": "Bader charges", "method": {"name": "r²SCAN, with Bader's analysis of the density", "program": "our DFT code", "known_error": "In our tests on over 100 crystals, our DFT code's and VASP's mean charges of an element differed by 0.01 e in the median, and by about 0.3 e at most, in perchlorates, where our DFT code's match a calculation with all the electrons."}, "notes": ["A Bader charge is not an oxidation state: in a salt it's usually smaller, and in an alloy it also counts how the atoms share the space.", "Our own script averages the atoms' charges, and gives any maximum of the density on a bond between two like atoms of a non-metal or metalloid to those atoms.", "Electrons between the atoms, as in an electride, count as an atom's unless the density has a maximum there."], "structure": {"cell": {"a": 6.895, "c": 3.546}, "sites": [["Zr", "2a", 0, 0, 0], ["Ni", "8i", 0.1656, 0.5843, 0], ["P", "4f", 0.2803, 0.2803, 0]], "relaxed_in": "r²SCAN", "starting_structure": "a calculated one from the Materials Project"}, "values": {"mean_charges_e": {"Zr": 1.75, "Ni": -0.02, "P": -0.83}, "mean_basin_volumes_Å3": {"Zr": 12.8, "Ni": 10.7, "P": 14.5}}, "ground_state": {"method": "r²SCAN", "program": "our DFT code", "energy_above_hull_meV_per_atom": 0, "magnetic_order": "none"}, "run_times": {"this_property": ["Our DFT code, r²SCAN single point with Bader charges (14 atoms, 504 k-points): 49 s on 4 vCPUs (AMD EPYC)."]}}